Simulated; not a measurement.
{"formula": "MgHfCo2", "space_group": "Fm-3m", "property": "relaxed structure and formation energy", "method": {"name": "r²SCAN", "program": "dft", "known_error": "On magnetic metals in our tests, it missed measured formation enthalpies by 0.08 eV per atom and volumes by 2% on average. Its competing phases and elements may have used any of our builds. Put on one zero, their energies agreed within 0.13 meV per atom in nine of ten, but about one magnetic run in fifty ended in another state."}, "notes": ["A learned potential took the relaxation's first steps, and DFT finished it. No distortion of lower symmetry was looked for, except any that an order of spins or orbitals brings, so the crystal may be unstable against one.", "The values with spin–orbit coupling rest on a further run, with no atom moved and the spins started along c. All the others leave it out.", "The hull is built from a list of measured and predicted phases of these elements, in the same method. Most of those were relaxed by a learned potential and then loosely by DFT, which in a few left the potential's cell as it was.", "In our tests the cohesive energies of 22 transition metals missed by 0.4 eV per atom on average, and a compound carries its elements' errors in proportion.", "The states at the Fermi level are averaged over about 0.1 eV.", "Our list of phases has no other structure of this formula, so none was compared.", "r²SCAN puts the magnetic metals Cr, Fe and Co too low in energy beside many of their compounds, so one that has been made can seem unstable, most of all where that element is among its competing phases. In our tests, the formation energies of CoSb, Co₂P, Zr₂Co, HfCo₂, FeGe, FeSi and Cr₃Si lay about 0.1 to 0.2 eV per atom above measured ones, but those of Pt's alloys with Cr or Fe (CrPt₃, FePt, FePt₃ and Fe₃Pt) lay about as far below.", "r²SCAN can give a metal moments that are too large, or that the real one lacks, and can choose the wrong order."], "caution": "Some of these results are doubtful; see the notes after them.", "structure": {"cell": {"a": 6.162}, "sites": [["Mg", "4a", 0, 0, 0], ["Hf", "4b", 0.5, 0.5, 0.5], ["Co", "8c", 0.25, 0.25, 0.25]], "relaxed_in": "r²SCAN", "before_relaxation": {"source": "a calculated one from the Alexandria database", "space_group": "Fm-3m", "cell": {"a": 6.131}, "sites": [["Mg", "4a", 0, 0, 0], ["Hf", "4b", 0.5, 0.5, 0.5], ["Co", "8c", 0.25, 0.25, 0.25]]}}, "values": {"formation_energy_eV_per_atom": -0.146, "energy_above_hull_meV_per_atom": 78, "cohesive_energy_eV_per_atom": 4.53, "band_gap_eV": 0.0, "states_at_fermi_level_per_eV_per_atom": 0.37, "unenhanced_sommerfeld_coefficient_mJ_per_K2_per_mol_of_atoms": 0.86, "density_g_per_cm3": 9.1, "volume_Å3_per_atom": 14.62, "magnetic_order": "antiferromagnetic", "kind_of_order_is_decided_in_this_method": true, "net_moment_μB_per_formula_unit": 0.0, "formation_energy_with_spin_orbit_eV_per_atom": -0.152, "band_gap_with_spin_orbit_eV": 0.0, "states_at_fermi_level_with_spin_orbit_per_eV_per_atom": 0.35, "dimensions_of_bonding": 3, "is_polar": false, "nearest_neighbours_Å": {"Hf–Co": 2.67, "Mg–Co": 2.67}, "neighbours": {"Mg": "8 Co at 2.67 Å and 6 Hf at 3.08 Å", "Hf": "8 Co at 2.67 Å and 6 Mg at 3.08 Å", "Co": "4 Mg at 2.67 Å, 4 Hf at 2.67 Å and 6 Co at 3.08 Å"}, "lowest_mixture_of_other_formulas": [{"formula": "Hf6Co23", "space_group": "Fm-3m", "share_of_atoms": 0.426, "formation_energy_eV_per_atom": -0.211, "structure_is_from": "the Materials Project"}, {"formula": "HfCo", "space_group": "Pm-3m", "share_of_atoms": 0.324, "formation_energy_eV_per_atom": -0.412, "structure_is_from": "the Materials Project"}, {"formula": "Mg", "share_of_atoms": 0.25}], "energy_above_that_mixture_meV_per_atom": 78}, "notes_on_the_results": {"notes": ["The formation energy is relative to hcp Mg, hcp Hf and ferromagnetic fcc Co (lower in r²SCAN than its usual form).", "The relaxed crystal is itself among the listed phases, one built by analogy with a form of MgHfRh₂.", "In its magnetic order, a distortion strains the crystal by up to 1.7%, which is averaged out in the structure that is given."]}, "run_times": {"relaxation_and_ground_state": ["The learned potential PET-OMat, first guess at the structure, which DFT may not use (4 atoms): 12 s on 4 vCPUs (AMD EPYC).", "r²SCAN single point, 12 runs: from 5 s (4 atoms, 9×9×9 k-mesh, light settings) to 33 s (8 atoms, 720 k-points, spin-polarised) on 4 vCPUs (AMD EPYC), summing to 3.0 min.", "r²SCAN relaxation, 3 runs (4 atoms, 9×9×9 k-mesh, spin-polarised): from 10 s to 14 s (both of those: 5 steps) on 4 vCPUs (AMD EPYC), summing to 35 s.", "r²SCAN relaxation, 3 runs (spin-polarised): from 14 s to 14 s (both of those: 4 atoms, 16×16×16 k-mesh, 4 steps) on 16 vCPUs (AMD EPYC), summing to 42 s.", "r²SCAN single point with band energies (8 atoms, 720 k-points, bands at 186 k-points, spin-polarised): 19 s on 16 vCPUs (AMD EPYC).", "r²SCAN single point with density of states (8 atoms, 245 k-points, 1,960-point k-mesh for the density of states, spin-polarised): 11 s on 16 vCPUs (AMD EPYC).", "r²SCAN+SOC single point with density of states (8 atoms, 245 k-points, 1,960-point k-mesh for the density of states): 32 s on 16 vCPUs (AMD EPYC).", "Together these used 43 vCPU-minutes."]}}